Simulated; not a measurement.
{"formula": "LaAlO3", "space_group": "R-3c", "property": "the elastic constants, and the bulk, shear and Young's moduli", "method": {"name": "small strains, starting from the crystal as relaxed in revPBE", "program": "our DFT code", "run_in": "revPBE", "as_run": ["Our DFT code strained the relaxed crystal, in revPBE."], "in_general": "The cell is strained slightly along each independent direction, its atoms are relaxed, and the elastic constants are read from the stresses, in the ground state's own method and magnetic order. The moduli are Hill's means for a dense polycrystal at 0 K. They say how a perfect crystal gives at first, and nothing of when it yields or breaks. Our DFT code, VASP or ABINIT gives the forces and stresses, and our own scripts fit the constants to them. Outside our DFT code they also relax the atoms, and they correct VASP's stress for its cutoff."}, "notes": ["Our DFT code strained the relaxed crystal, in revPBE."], "caution": "Some of these results are doubtful; see the notes after them.", "structure": {"cell": {"a": 5.447, "c": 13.273}, "sites": [["La", "6a", 0, 0, 0.25], ["Al", "6b", 0, 0, 0], ["O", "18e", 0.4581, 0, 0.25]], "relaxed_in": "revPBE", "starting_structure": "a measured one from the Crystallography Open Database"}, "values": {"bulk_modulus_in_GPa": null, "shear_modulus_in_GPa": null, "Young's_modulus_in_GPa": null}, "notes_on_the_results": {"notes": ["Stiffness: a strain of about 1% moves atoms by up to 0.16 Å, too far for the stresses to be taken as linear in it, so there are no reliable elastic constants. The crystal is very soft along that motion, or unstable. Atoms of the site O move furthest, one of them roughly along [21−1], under the strain ε₃ = +1%, ε₄ = +0.7%, ε₅ = −1.3% (x along a and y in the plane of a and b).", "A linear fit to the stresses all the same gives, in GPa, C₁₁ = 313, C₁₂ = 115, C₁₃ = 86.9, C₃₃ = 335, C₄₄ = 103, C₁₄ = 43.7 (atoms relaxed under strains of about 1%, x along a and y in the plane of a and b). Hill's mean of those gives a bulk modulus of 171 GPa and a shear modulus of 96.9 GPa. These numbers may be far off, and don't count as results."]}, "run_times": {"this_calculation": ["Our DFT code, revPBE relaxation in a fixed cell for the elastic constants, 4 runs (10 atoms, 196 k-points): from 10 s (5 steps) to 16 s (9 steps) on 4 vCPUs (AMD EPYC), summing to 50 s."]}}